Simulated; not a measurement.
{"formula": "Sr2NbWO6", "space_group": "Fm-3m", "property": "magnetic ground state among collinear orders", "method": {"name": "r²SCAN+U (U = 3 eV on W)", "program": "dft", "known_error": "On oxides and halides with a U in our tests, it told rightly whether a magnet has a net moment or is an antiferromagnet in 158 of 184, missed measured ordered moments by 0.3 μB on average, and gave an order to 10 of 11 that really have none. Its competing phases and elements may have used any of our builds. Put on one zero, their energies agreed within 0.13 meV per atom in nine of ten, but about one magnetic run in fifty ended in another state."}, "notes": ["The moments are spins alone, and a site's is that within a sphere whose radius is about 0.4 of its atom's shortest bond. That holds only a third to three quarters of a 4d or 5d ion's spin.", "The values with spin–orbit coupling rest on a further run, with no atom moved and the spins started along c. All the others leave it out.", "The gap in r²SCAN+U may be too narrow, but a U on Mo or W can also open a gap in a crystal that is really a metal.", "The magnetic orders were compared without spin–orbit coupling, which is strong on W, and can change which is lowest."], "caution": "Some of these results are doubtful; see the notes after them.", "values": {"magnetic_order": "antiferromagnetic", "kind_of_order_is_decided_in_this_method": true, "net_moment_μB_per_formula_unit": 0.0, "site_moments_μB": {"Nb": [0.04, -0.04], "W": [1.24, -1.24]}, "with_spin_orbit": {"sizes_of_spin_moments_μB": {"W": 1.22}}, "without_it_on_the_same_k_points": {"sizes_of_spin_moments_μB": {"W": 1.24}}, "list_of_orders": [{"order": "the ground state's order (spins opposed in 2/3 of the W–W pairs at 5.73 Å)", "energy_meV_per_magnetic_atom": -151}, {"order": "spins opposed in 7/12 of the W–W pairs at 5.73 Å", "energy_meV_per_magnetic_atom": -138}, {"order": "spins opposed in half of the W–W pairs at 5.73 Å", "energy_meV_per_magnetic_atom": -120}, {"order": "parallel spins", "energy_meV_per_magnetic_atom": 0}]}, "structure": {"cell": {"a": 8.089}, "sites": [["Sr", "8c", 0.25, 0.25, 0.25], ["Nb", "4a", 0, 0, 0], ["W", "4b", 0.5, 0.5, 0.5], ["O", "24e", 0.2448, 0, 0]], "relaxed_in": "r²SCAN+U (U = 3 eV on W)", "starting_structure": "a calculated one from the Materials Project"}, "ground_state": {"method": "r²SCAN+U", "program": "dft", "energy_above_hull_meV_per_atom": 69}, "notes_on_the_results": {"notes": ["By their coarse meshes of k-points, the list's energies can be several meV off.", "The lowest calculated mixture of competing phases rests on the fitted energy of W, with which that metal's compounds are usually off by 0.1 eV for each of its atoms, and seldom by over 0.3. Alloys and other metal-rich compounds of W are left out in r²SCAN+U, and one of them might lower the mixture.", "Spins are opposed in 2/3 of the W–W pairs at 5.72 Å and in none at 8.09 Å. The spins form alternating (100) layers, 4.0 Å apart.", "This is the lowest state found from five collinear starts. The list's distances and energies, per W, are from rougher runs with fewer k-points, on the structure relaxed from parallel spins. With the two compared states relaxed and with the full k-points, this state lies 159 meV per W below parallel spins. The list leaves out the state without moments, which lies at +1383."]}}